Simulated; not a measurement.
{"formula": "CaRhF6", "space_group": "P312", "property": "phonon spectrum", "method": {"name": "harmonic phonons by finite displacements in r²SCAN", "program": "The DFT code for the forces and phonopy 4.13 for the interpolation, with our own scripts for the force constants and sums", "known_error": "In our tests of r²SCAN on magnetic insulators, mostly with a U, the highest optical frequency at Γ, without any longitudinal shift, was typically 1% from the measured one and at worst 35% (17 crystals), and the entropy, which lacks the spins' part, up to 22% too low (4)."}, "notes": ["The force constants are from frozen waves at 4 distinct wavevectors, on a superlattice that is at least 9 Å across.", "The LO–TO splitting is from Born charges and ε∞ found by perturbation theory with PBEsol+U, on the crystal as relaxed in PBEsol+U, with a U of 3.5 eV on Rh, so the longitudinal modes and the highest frequency are less sure than the rest.", "The optical frequencies at Γ are without the shift of the longitudinal modes.", "The sums over the modes are given whether or not the crystal survives to each temperature, and leave out anharmonicity, thermal expansion and the spins' part.", "An instability between the calculated wavevectors could be missed, as could a weak one to a uniform strain.", "The Debye temperature is that of a Debye spectrum with the same mean frequency, and can lie far from the usual one, which rests on the sound waves.", "The dispersion's lines are in the reciprocal axes of the conventional cell, and run from Γ up to the wave that doubles the primitive cell. A point with * is interpolated, which is least sure for the lowest branches, and can make a real mode imaginary. At ζ = 0 the longitudinal modes have their shift for that direction. On a superlattice under 10 Å across, a low mode with * can be off by half or more, as one was in our test of HfVGe. Here the interpolation may well make the lowest modes too soft.", "A negative frequency is an imaginary one.", "Wavevectors q are in the reciprocal axes of the conventional cell.", "The remaining notes are on the crystal's structure and ground state.", "r²SCAN can choose the wrong magnetic order, or give one to a crystal that really has none."], "caution": "Some of these results are doubtful; see the notes after them.", "structure": {"cell": {"a": 5.153, "c": 4.983}, "sites": [["Ca", "1a", 0, 0, 0], ["Rh", "1d", "1/3", "2/3", 0.5], ["F", "6l", 0.0335, 0.3677, 0.2725]], "relaxed_in": "r²SCAN", "starting_structure": "a calculated one from the Alexandria database"}, "values": {"has_imaginary_modes": false, "highest_frequency_cm-1": 661, "optical_frequencies_at_gamma_cm-1": [76, 76, 83, 178, 178, 186, 186, 241, 251, 278, 278, 289, 294, 306, 306, 350, 350, 568, 568, 576, 611], "highest_longitudinal_frequency_at_gamma_cm-1": 660, "frequencies_at_zone_boundary_cm-1": {"M": [35, 44, 63, 74, 125, 155, 164, 176, 194, 200, 227, 231, 262, 263, 281, 293, 306, 317, 336, 414, 568, 575, 605, 639], "L": [48, 63, 71, 78, 81, 128, 168, 186, 198, 201, 222, 242, 264, 276, 291, 294, 324, 330, 400, 457, 575, 586, 596, 601], "A": [54, 54, 84, 119, 119, 164, 164, 189, 192, 192, 213, 238, 265, 265, 274, 324, 324, 347, 380, 380, 563, 563, 614, 661]}, "dispersion_cm-1": {"(ζ, 0, 0)": {"ζ = 0": [0, 0, 0, 76, 79, 83, 178, 178, 186, 210, 241, 251, 278, 289, 294, 294, 306, 319, 350, 352, 568, 576, 611, 647], "ζ = 1/8*": [-25, 35, 36, 73, 82, 87, 180, 181, 188, 208, 239, 251, 274, 281, 289, 296, 308, 318, 349, 364, 567, 576, 610, 645], "ζ = 1/4*": [-13, 45, 61, 69, 93, 104, 183, 186, 190, 201, 235, 247, 262, 271, 286, 295, 307, 317, 345, 387, 567, 577, 608, 643], "ζ = 3/8*": [27, 45, 65, 71, 113, 131, 178, 183, 192, 198, 232, 233, 261, 264, 284, 294, 306, 317, 339, 407, 568, 576, 606, 640], "ζ = 1/2": [35, 44, 63, 74, 125, 155, 164, 176, 194, 200, 227, 231, 262, 263, 281, 293, 306, 317, 336, 414, 568, 575, 605, 639]}, "(ζ, ζ, 0)": {"ζ = 0": [0, 0, 0, 76, 79, 83, 178, 178, 186, 210, 241, 251, 278, 289, 294, 294, 306, 319, 350, 352, 568, 576, 611, 647], "ζ = 1/6*": [29, 44, 64, 70, 88, 116, 182, 188, 192, 196, 234, 243, 261, 270, 285, 296, 310, 317, 355, 378, 568, 578, 608, 640], "ζ = 1/4*": [42, 56, 67, 70, 103, 149, 171, 187, 195, 203, 221, 231, 262, 263, 284, 301, 311, 318, 351, 379, 567, 587, 608, 633], "ζ = 1/3*": [41, 63, 69, 69, 110, 149, 179, 193, 196, 201, 207, 229, 260, 265, 284, 306, 312, 321, 353, 366, 565, 596, 609, 627], "ζ = 1/2": [35, 44, 63, 74, 125, 155, 164, 176, 194, 200, 227, 231, 262, 263, 281, 293, 306, 317, 336, 414, 568, 575, 605, 639]}, "(0, 0, ζ)": {"ζ = 0": [0, 0, 0, 76, 76, 95, 178, 178, 186, 186, 241, 261, 278, 278, 289, 306, 306, 341, 350, 350, 568, 568, 611, 660], "ζ = 1/8*": [20, 25, 39, 74, 86, 104, 171, 181, 187, 198, 238, 259, 263, 284, 286, 308, 310, 342, 352, 356, 565, 570, 611, 660], "ζ = 1/4*": [36, 55, 66, 74, 101, 131, 167, 181, 189, 210, 230, 244, 266, 271, 283, 313, 318, 344, 360, 368, 563, 569, 612, 661], "ζ = 3/8*": [45, 61, 80, 98, 116, 161, 166, 182, 187, 199, 222, 249, 252, 272, 275, 320, 323, 346, 372, 379, 562, 567, 613, 661], "ζ = 1/2": [54, 54, 84, 119, 119, 164, 164, 189, 192, 192, 213, 238, 265, 265, 274, 324, 324, 347, 380, 380, 563, 563, 614, 661]}}, "density_of_states": {"bin_width_cm-1": 40, "percent_of_modes": [1, 14, 6, 3, 12, 11, 11, 11, 7, 4, 2, 1, 0, 0, 9, 7, 1]}, "mean_frequency_cm-1": 276, "mean_frequency_by_element_cm-1": {"Ca": 212, "Rh": 276, "F": 286}, "debye_temperature_of_the_mean_frequency_K": 529, "widest_gap_cm-1": 92, "branch_groups": [{"branches": 20, "range_cm-1": [0, 470], "kinetic_energy_percent": {"F": 75, "Ca": 15, "Rh": 11}}, {"branches": 4, "range_cm-1": [562, 661], "kinetic_energy_percent": {"F": 77, "Rh": 22}}], "zero_point_energy_meV_per_atom": 51.3, "vibrational_free_energy_meV_per_atom": {"50 K": 51, "100 K": 48, "200 K": 34, "298 K": 11, "600 K": -98, "1000 K": -299}, "vibrational_entropy_J_per_K_mol_atoms": {"50 K": 3.1, "100 K": 8.4, "200 K": 18.3, "298 K": 26.1, "600 K": 41.9, "1000 K": 54.3}, "isochoric_heat_capacity_J_per_K_mol_atoms": {"50 K": 4.9, "100 K": 10.8, "200 K": 17.8, "298 K": 20.9, "600 K": 23.8, "1000 K": 24.5}, "isochoric_specific_heat_at_298_K_J_per_g_K": 0.651, "mean_on_site_force_constant_N_per_m": {"Ca": 127, "Rh": 765, "F": 125}, "rms_displacement_along_one_axis_at_298_K_Å": null, "rms_displacement_along_one_axis_at_0_K_Å": null, "rms_displacement_by_axis_at_298_K_Å": null}, "ground_state": {"method": "r²SCAN", "program": "dft", "energy_above_hull_meV_per_atom": 0, "magnetic_order": "antiferromagnetic"}, "notes_on_the_results": {"notes": ["No mode is imaginary at the wavevectors that were calculated. Between them the interpolation dips to 26i cm⁻¹ in a few modes, which is probably its own error. Calculated directly at q = (1/6, 0, 0), where it gave 24i, the lowest mode is 15 cm⁻¹.", "The zone's boundary is listed only where a wave doubles the cell. The softest mode there has 45% of its kinetic energy on F, 36% on Rh and 19% on Ca.", "The displacements are unsettled and may be far off, and the sums at 50 to 200 K are less sure than the rest, since they rest on the longest waves, which the interpolation makes too soft.", "The forces are those of its calculated antiferromagnetic order at 0 K.", "The remaining notes are on the crystal's structure and ground state.", "Without a U, the gap in r²SCAN of a compound with moments on an open d shell can be several times too narrow.", "The ground state leaves out spin–orbit coupling, which is strong on Rh, and can change or remove the moments, and with them the order and any gap."]}, "run_times": {"this_property": ["r²SCAN single point, 54 runs (spin-polarised): from 17 s (16 atoms, 320 k-points) to 4.4 min (96 atoms, 36 k-points) on 16 vCPUs, summing to 1.7 h.", "PBEsol+U single point, 5 runs (16 atoms, spin-polarised): from 8 s (48 k-points) to 22 s (196 k-points) on 4 vCPUs (AMD EPYC), summing to 56 s.", "PBEsol+U search for the lowest filling of the orbitals, 2 runs (16 atoms, 12 k-points, spin-polarised, light settings): 3 to 24 s each on 4 vCPUs (AMD EPYC).", "PBEsol+U relaxation (16 atoms, 48 k-points, spin-polarised, 6 steps): 20 s on 4 vCPUs (AMD EPYC).", "PBEsol+U single point with band energies (16 atoms, 196 k-points, bands at 52 k-points, spin-polarised): 22 s on 16 vCPUs (AMD EPYC).", "PBEsol+U single point with band energies (16 atoms, 196 k-points, bands at 9 k-points, spin-polarised): 23 s on 4 vCPUs (AMD EPYC).", "PBEsol+U DFPT permittivity and Born charges with their ground state (16 atoms, 144 k-points, further k-points of its own for the field's response, spin-polarised): 54 s on 16 vCPUs (AMD EPYC).", "phonopy, phonon spectrum and thermal properties from given force constants (8 atoms): 3 s on 4 vCPUs (Intel Xeon).", "phonopy, phonon density of states from given force constants (8 atoms): 2 s on 4 vCPUs (Intel Xeon).", "phonopy, phonon dispersion from given force constants (8 atoms): 1 s on 4 vCPUs (Intel Xeon).", "Together these used 27 vCPU-hours."]}}